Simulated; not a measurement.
{"formula": "Ba2BiFeSe5", "space_group": "Pnma", "property": "a calculation that gave no result", "of": {"calculation": "the dielectric response"}, "method": {"name": "the dielectric response, for the crystal as relaxed in r²SCAN+rVV10", "program": "dft"}, "notes": ["Perturbation theory here doesn't take r²SCAN+rVV10 with spin. So this calculation moves atoms for the vibrations and the Born charges, and takes the electronic permittivity from HSE06, or failing that from PBEsol. It also repeats the whole in PBEsol, for comparison.", "The remaining notes are on the crystal's structure and ground state.", "Without a U, the gap in r²SCAN+rVV10 of a compound with moments on an open d shell can be several times too narrow.", "r²SCAN+rVV10 can choose the wrong magnetic order, or give one to a crystal that really has none."], "structure": {"cell": {"a": 12.631, "b": 9.175, "c": 9.185}, "sites": [["Ba", "8d", 0.1761, 0.0089, 0.1157], ["Bi", "4c", 0.4793, 0.25, 0.9724], ["Fe", "4c", 0.4022, 0.25, 0.3293], ["Se", "4c", 0.0052, 0.25, 0.961], ["Se", "4c", 0.2199, 0.25, 0.3857], ["Se", "4c", 0.2802, 0.25, 0.8709], ["Se", "8d", 0.0585, 0.5386, 0.6851]], "relaxed_in": "r²SCAN+rVV10", "starting_structure": "a calculated one from the Materials Cloud three-dimensional crystals database, as copied in the data set Massive Atomic Diversity"}, "ground_state": {"method": "r²SCAN+rVV10", "program": "dft", "energy_above_hull_meV_per_atom": 0, "magnetic_order": "antiferromagnetic"}, "notes_on_the_results": {"notes": ["It was stopped before it finished."]}, "run_times": {"this_calculation": ["r²SCAN+rVV10 finite-difference Γ-point phonons with their ground state, unfinished (72 atoms, 12 k-points, spin-polarised): 14 h on 16 vCPUs (AMD EPYC)."]}}